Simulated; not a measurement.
{"formula": "Ti12Al3Sn", "space_group": "Pmmm", "property": "a calculation that gave no result", "of": {"calculation": "magnetocrystalline anisotropy", "settings": {"functional": "r2SCAN", "self-consistent": false}}, "method": {"name": "magnetocrystalline anisotropy, for the crystal as relaxed in r²SCAN", "program": "dft"}, "notes": ["The remaining notes are on the crystal's structure and ground state.", "r²SCAN can give a metal moments that are too large, or that the real one lacks, and can choose the wrong order."], "caution": "The crystal's structure or ground state is in some doubt; see the notes after the results.", "structure": {"cell": {"a": 5.187, "b": 5.19, "c": 10.336}, "sites": [["Ti", "2i", 0.2517, 0, 0], ["Ti", "2j", 0.2462, 0, 0.5], ["Ti", "2r", 0, 0.5, 0.1244], ["Ti", "2r", 0, 0.5, 0.3721], ["Ti", "4v", 0.5, 0.2478, 0.2442], ["Al", "1f", 0.5, 0.5, 0], ["Al", "2q", 0, 0, 0.2507], ["Sn", "1h", 0.5, 0.5, 0.5]], "relaxed_in": "r²SCAN", "starting_structure": "a calculated one from the Alexandria database"}, "ground_state": {"method": "r²SCAN", "program": "dft", "energy_above_hull_meV_per_atom": 55, "magnetic_order": "ferromagnetic", "kind_of_order_is_decided_in_this_method": false}, "notes_on_the_results": {"notes": ["The anisotropy is not settled, since the spins' response to spin–orbit coupling could not be solved.", "The remaining notes are on the crystal's structure and ground state.", "The magnetic order is undecided, since the lowest states are too close to rank with confidence."]}, "run_times": {"this_calculation": ["r²SCAN single point with force-theorem magnetic anisotropy, stopped by an error (16 atoms, 144 k-points, spin-polarised): 2.5 min on 16 vCPUs (Intel Xeon)."]}}